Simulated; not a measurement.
{"formula": "CsK2VCl6", "space_group": "R3", "property": "relaxed structure and formation energy", "method": {"name": "r²SCAN+U+rVV10 (U = 1 eV on V)", "program": "dft", "known_error": "On oxides and halides with a U in our tests, it missed measured formation enthalpies by 0.03 eV per atom and volumes by 2% on average. Its competing phases and elements may have used any of our builds. Put on one zero, their energies agreed within 0.13 meV per atom in nine of ten, but about one magnetic run in fifty ended in another state."}, "notes": ["A learned potential took the relaxation's first steps, and DFT finished it. No distortion of lower symmetry was looked for, except any that an order of spins or orbitals brings, so the crystal may be unstable against one.", "The hull is built from a list of measured and predicted phases of these elements, in the same method. Most of those were relaxed by a learned potential and then loosely by DFT, which in a few left the potential's cell as it was.", "The energies of the metals with a U, and of O₂, F₂ and Cl₂, each have a shift that is fitted to measured formation enthalpies.", "A label such as K1 counts that element's sites, in the structure's order.", "The formation energy is relative to bcc Cs, bcc K, V's fitted energy and Cl₂'s fitted energy.", "Our list of phases has no other structure of this formula, so none was compared.", "In our tests on five chlorides and bromides, the gap in r²SCAN with a U was up to 1.5 eV too narrow.", "r²SCAN+U+rVV10 can choose the wrong magnetic order, or give one to a crystal that really has none."], "caution": "Some of these results are doubtful; see the notes after them.", "values": {"formation_energy_eV_per_atom": -1.93, "energy_above_hull_meV_per_atom": 84, "band_gap_eV": 1.66, "gap_is_direct": false, "least_direct_gap_eV": 1.73, "density_g_per_cm3": 2.47, "volume_Å3_per_atom": 31.97, "magnetic_order": "ferromagnetic", "kind_of_order_is_decided_in_this_method": false, "net_moment_μB_per_formula_unit": 2.0, "dimensions_of_bonding": 3, "is_polar": true, "nearest_neighbours_Å": {"V–Cl": 2.41, "K–Cl": 3.03, "Cs–Cl": 3.27}, "neighbours": {"Cs": "6 Cl (3 at 3.27 and 3 at 3.46 Å) [CsCl₆ octahedron, angles 87 to 99°]", "K1": "6 Cl (3 at 3.03 and 3 at 3.27 Å)", "K2": "6 Cl (3 at 3.11 and 3 at 3.19 Å)", "V": "6 Cl at 2.41 Å [VCl₆ octahedron]", "Cl1": "1 V at 2.41 Å, 2 K at 3.03 and 3.19 Å and 1 Cs at 3.27 Å", "Cl2": "1 V at 2.41 Å, 2 K at 3.11 and 3.27 Å and 1 Cs at 3.46 Å"}, "shortest_distances_of_other_pairs_Å": {"Cs–K": 3.89, "K–V": 3.99}, "lowest_mixture_of_other_formulas": [{"formula": "K3VCl6", "space_group": "P2_1/c", "share_of_atoms": 0.5, "formation_energy_eV_per_atom": -1.991, "structure_is_by_analogy": true}, {"formula": "Cs2KVCl6", "space_group": "Fm-3m", "share_of_atoms": 0.5, "formation_energy_eV_per_atom": -2.036, "structure_is_from": "Alexandria"}], "energy_above_that_mixture_meV_per_atom": 84}, "structure": {"cell": {"a": 7.577, "c": 19.293}, "sites": [["Cs", "3a", 0, 0, 0], ["K", "3a", 0, 0, 0.2018], ["K", "3a", 0, 0, 0.7183], ["V", "3a", 0, 0, 0.5116], ["Cl", "9b", -0.0013, 0.7452, 0.5865], ["Cl", "9b", 0.076, 0.3938, 0.1098]], "relaxed_in": "r²SCAN+U+rVV10 (U = 1 eV on V)", "before_relaxation": {"source": "a calculated one from the Alexandria database", "space_group": "R3", "cell": {"a": 7.666, "c": 19.913}, "sites": [["Cs", "3a", 0, 0, 0], ["K", "3a", 0, 0, 0.2046], ["K", "3a", 0, 0, 0.7184], ["V", "3a", 0, 0, 0.5129], ["Cl", "9b", 0.0029, 0.7501, 0.5859], ["Cl", "9b", 0.0819, 0.3956, 0.1119]]}}, "notes_on_the_results": {"notes": ["The magnetic order is undecided, since the lowest states are too close to rank with confidence. The spins lie 7.6 Å or more apart and hardly couple, so they would be paramagnetic at all but the lowest temperatures.", "The gap depends on the order: in r²SCAN+U+rVV10 and on the same k-points, another state, with opposed spins and no net moment, has a gap that is 0.05 eV wider.", "Occupations of the d shells' natural orbitals, out of 1 for each spin, with U = 1 eV on V: V, majority 0.99 × 2, 0.28 × 2, 0.13 and minority 0.23 × 2, 0.09, 0.06 × 2.", "The electrons with a U may settle in several states, and this is the lowest that a search found in this cell.", "The band gap is indirect, from the zone-boundary point k = (0.5, 0, 0.5) to Γ. Both edges of the gap belong to the majority spin. The least direct gap within one spin lies at the zone-boundary point k = (0, 0, 1.5). Here k is in the reciprocal axes of the conventional cell."]}, "run_times": {"relaxation_and_ground_state": ["The learned potential PET-OMat, first guess at the structure, which DFT may not use (10 atoms): 11 s on 4 vCPUs (Intel Xeon).", "r²SCAN+U+rVV10 single point, 8 runs: from 9 s (10 atoms, 25 k-points, light settings) to 42 s (20 atoms, 16 k-points, spin-polarised, light settings) on 4 vCPUs (Intel Xeon), summing to 3.3 min.", "r²SCAN+U+rVV10 single point, 5 runs (spin-polarised): from 15 s (20 atoms, 16 k-points, light settings) to 57 s (20 atoms, 64 k-points) on 16 vCPUs (Intel Xeon), summing to 2.2 min.", "r²SCAN+U+rVV10 search for the lowest filling of the orbitals, 2 runs (10 atoms, 2×2×2 k-mesh, spin-polarised, light settings): 22 s to 1.7 min each on 4 vCPUs (Intel Xeon).", "r²SCAN+U+rVV10 relaxation (10 atoms, 3×3×3 k-mesh, spin-polarised, 5 steps): 17 s on 16 vCPUs (Intel Xeon).", "r²SCAN+U+rVV10 single point with band energies, 2 runs (10 atoms, 128 k-points, spin-polarised): 20 s (bands at 15 k-points) and 26 s (bands at 40 k-points) on 16 vCPUs (Intel Xeon).", "Together these used 75 vCPU-minutes."]}}